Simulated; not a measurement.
{"formula": "K3AuSn4", "space_group": "Pmmn", "property": "orbital make-up of the electronic states", "method": {"name": "r²SCAN, with Löwdin's projections of the states", "program": "our DFT code", "known_error": "In our tests on 61 crystals, our DFT code and VASP agreed within 0.05 eV on a centre and 1 point on a share nine times in ten, but another choice of orbitals often changes a share by 10 to 60% of itself, and typically moves a centre by 0.1 eV, or by 0.3 for an early metal's d and 0.7 for a metal's p."}, "notes": ["Our DFT code projects the states on free atoms' orbitals, made orthogonal by Löwdin's method, and our own script averages over energy, so counts and shares are approximate.", "A shell's centre is the mean energy of the middle 80% of its filled states, over all its element's atoms, and its marks are the means around their 10% and 90% points. Its count includes its share of the bonds, so a formally empty shell has one too.", "Energies are from the valence-band top, and states are counted down to −12 eV, or −17 for K 3p, Sn 5s and Sn 5p. A shell may have gaps between its marks, so its centre is a mean and needn't be a level. Weight in a distant band can pull a mark far out, and the centre too.", "The shares of the highest filled and the lowest empty state are means over any states that are degenerate with them. Those within 0.3 eV can differ, since a flatter band nearby can outweigh that state.", "The rest of the states lies in shells that aren't named, such as most elements' outer s, or in no orbital, as between the atoms. Most metals' empty p shells aren't projected on, so their neighbours' counts and shares take in part of that weight.", "These states are calculated without spin–orbit coupling, which would split Au 5d and Sn 5p.", "The remaining notes are on the crystal's structure and ground state.", "In an intermetallic compound, boride, carbide or silicide of a transition metal, the gap in r²SCAN can be too wide as well as too narrow."], "structure": {"origin_choice": 2, "cell": {"a": 6.995, "b": 12.625, "c": 6.582}, "sites": [["K", "2a", 0.25, 0.25, 0.0616], ["K", "4e", 0.25, 0.005, 0.6698], ["Au", "2b", 0.25, 0.75, 0.8142], ["Sn", "4e", 0.25, 0.6268, 0.1665], ["Sn", "4f", 0.5257, 0.25, 0.5391]], "relaxed_in": "r²SCAN", "starting_structure": "a calculated one from the Materials Project"}, "values": {"filled_shells": {"K 3p": {"electrons_per_atom": 6.0, "centre_eV": -14.93, "lower_mark_eV": -15.2, "upper_mark_eV": -14.8}, "Au 5d": {"electrons_per_atom": 9.7, "centre_eV": -4.09, "lower_mark_eV": -5.0, "upper_mark_eV": -3.5}, "Sn 5s": {"electrons_per_atom": 1.6, "centre_eV": -6.31, "lower_mark_eV": -9.6, "upper_mark_eV": -2.1}, "Sn 5p": {"electrons_per_atom": 2.9, "centre_eV": -1.78, "lower_mark_eV": -6.1, "upper_mark_eV": -0.4}}, "shares_within_0.3_eV_of_the_valence_band_top_percent": {"Sn 5p": 80, "Sn 5s": 9, "Au 5d": 5, "the rest": 5}, "shares_within_0.3_eV_of_the_conduction_band_bottom_percent": {"Sn 5p": 72, "Sn 5s": 3, "Au 5d": 1, "the rest": 24}, "shares_of_the_highest_filled_state_percent": {"Sn 5p": 90, "Sn 5s": 2, "Au 5d": 2, "the rest": 6}, "shares_of_the_lowest_empty_state_percent": {"Sn 5p": 72, "Sn 5s": 2, "Au 5d": 2, "the rest": 25}}, "ground_state": {"method": "r²SCAN", "program": "our DFT code", "energy_above_hull_meV_per_atom": 0, "magnetic_order": "none"}, "notes_on_the_results": {"notes": ["The highest energy at which K 3p holds most of the states is −14.78 eV, and the next band begins 4.95 eV above that."]}, "run_times": {"this_property": ["Our DFT code, r²SCAN single point with density of states (16 atoms, 75 k-points, 360-point k-mesh for the density of states): 39 s on 16 vCPUs (AMD EPYC)."]}}